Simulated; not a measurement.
{"formula": "C3H5LiO2", "space_group": "P2_1/c", "property": "spin–orbit splittings at the band edges", "method": {"name": "r²SCAN with spin–orbit coupling", "program": "dft", "known_error": "In our tests on 11 semiconductors with no atom heavier than tellurium, r²SCAN's split-off energies were typically 5% under the measured ones (in Carrier and Wei, arXiv:cond-mat/0403409), while its gaps are usually too narrow, and its spin splittings have had only one test against measurement (Sakano et al., arXiv:1205.3005)."}, "notes": ["The bands, and so the gap, were made self-consistent with spin–orbit coupling, with no atom moved.", "The crystal has an inversion, which with time reversal keeps every level twofold, so no band's spins are split.", "Coordinates of k are in the reciprocal axes of the conventional cell.", "The remaining notes are on the crystal's structure and ground state.", "The gap in r²SCAN+rVV10 is typically 20 to 30% too narrow, by our tests."], "structure": {"cell": {"a": 9.455, "b": 4.931, "c": 8.365, "beta": 93.25}, "sites": [["Li", "4e", 0.0061, 0.1001, 0.3553], ["H", "4e", 0.2147, 0.1639, 0.133], ["H", "4e", 0.3188, 0.7027, 0.2007], ["H", "4e", 0.3194, 0.1903, 0.9696], ["H", "4e", 0.4268, 0.7276, 0.0368], ["H", "4e", 0.4525, 0.5453, 0.6997], ["C", "4e", 0.1512, 0.5932, 0.4413], ["C", "4e", 0.2675, 0.0424, 0.0439], ["C", "4e", 0.3725, 0.6541, 0.6254], ["O", "4e", 0.0868, 0.0472, 0.833], ["O", "4e", 0.1214, 0.6624, 0.9678]], "relaxed_in": "r²SCAN+rVV10", "starting_structure": "a measured one from the Crystallography Open Database"}, "values": {"r²SCAN_gap_without_the_coupling_eV": 5.7, "r²SCAN_gap_with_the_coupling_eV": 5.7, "valence_top_at": "zone-boundary point k = (0.5, 0, 0)", "conduction_bottom_at": "zone-boundary point k = (0.5, 0, 0)", "valence_spin_splitting_meV": 0, "valence_spin_splitting_coefficient_α_eV_Å": 0, "conduction_spin_splitting_meV": 0, "conduction_spin_splitting_coefficient_α_eV_Å": 0}, "ground_state": {"method": "r²SCAN+rVV10", "program": "dft", "energy_above_hull_meV_per_atom": 58, "magnetic_order": "none"}, "notes_on_the_results": {"notes": ["Without the coupling, neither edge is a threefold level that lies clear of the other bands, so no split-off energy is given.", "The remaining notes are on the crystal's structure and ground state.", "Its volume ends 5% smaller than in the measured structure from which it began. The calculation leaves out thermal and zero-point expansion."]}, "run_times": {"this_property": ["r²SCAN single point (44 atoms, 24 k-points): 13 s on 4 vCPUs (AMD EPYC).", "r²SCAN single point (44 atoms, 96 k-points): 13 s on 16 vCPUs (AMD EPYC).", "r²SCAN single point with band energies, 2 runs (44 atoms, 24 k-points): 8 s (bands at 17 k-points) and 11 s (bands at 68 k-points) on 16 vCPUs (AMD EPYC).", "r²SCAN+SOC single point with band energies (44 atoms, 24 k-points, with a search for the band edges over many further k-points): 16 s on 16 vCPUs (AMD EPYC).", "Together these used 14 vCPU-minutes."]}}